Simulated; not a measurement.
{"material": "amorphous SiO₂/largely crystalline HfO₂ with an oxide layer of 50% Sn and 50% Ti, at 10.9×10¹⁴ cations/cm²", "family": "thinner and thicker dipole layers between amorphous silica and largely crystalline hafnia", "design": {"dopant": "Ti", "codopant": "Sn", "share": 50, "cations": 12}, "added_cations_1e14_per_cm2": {"Sn": 5.44, "Ti": 5.44}, "method": "Learned potentials made this structure. NEP89 quenched the two films, and PET-MAD relaxed them, and then, with every mass set to 25 u, melted the middle of the stack at 5000 K, held it at 3200 K for 4.5 ps, cooled it to 1400 K in 9 ps and then to 100 K, and relaxed it. r²SCAN at 500 eV (PAW, Γ point, dipole correction) then relaxed it for up to 12 steps, towards 0.12 eV/Å. Atoms tagged 0 stayed where the potentials put them, and those tagged 2 moved as one body. The undoped stacks' and crystalline oxides' values were calculated beforehand in the DFT code, with the same PAW files. A threshold shift is the vacuum step of a blank, which is the same stack with a layer of HfO₂, less this stack's. The blank's layer has as many cations as this one. What HSE06 adds to the blank is taken from a blank with eight. No cell was tested for whether bonds still join the silica to the hafnia.", "check_against_measurements": "At this dose the method failed its check. With La, Al and Y, mean shifts from the blank were 0.37 V off, where predicting no shift gives 0.29, though the three came out in the measured order. From the stack with no layer, which wasn't the check's zero, they were 0.20 V off. The measured values were interpolated or scaled from other doses, and the other elements and quantities are unchecked at this one. No measured shift was compared for Sn. Measured with Ti alone, in other stacks: about +0.25 V for 1 nm of its oxide (Maeng et al., Applied Physics Letters 96, 082905, 2010).", "limits": "There is no silicon channel, gate metal or fixed charge, and the layer was put at the interface by hand. The potentials have no explicit long-range electrostatics. PET-MAD's energies favour large dipoles more than r²SCAN's do, so it probably exaggerates differences between layers. The slab's free faces can set its gap. The melt's height is fixed by an assumed volume for each oxide, which the added thickness mostly repeats.", "note": "This is one small glass. Its step scatters from glass to glass by 0.6 to 1.2 V, depending on the layer, so only the mean of many is a prediction. A state's shares are as the DFT code divides it among the atoms, and another division would give other shares.", "zero_of_the_shifts": "The blank only adds HfO₂ to HfO₂, which should shift nothing, yet its vacuum step lies 0.41 ± 0.05 V from that of the stack with no layer, for an unknown cause. So the zero of these shifts is unsure by about that much, and those from the blank were mostly more negative than the measured ones. This layer's mean shift is negative from the blank and positive from the stack with no layer, so the calculation doesn't show which way it moves a threshold.", "threshold_shift_of_all_cells_V": {"mean": -0.137, "standard_error": 0.065, "cells": 120, "mean_from_the_stack_with_no_layer": 0.294}, "r2SCAN": {"vacuum_step_hafnia_less_silica_eV": -1.366, "slab_gap_eV": 2.959, "highest_filled_state_shares": {"O": 0.95, "Si": 0.0, "Hf": 0.05, "Ti": 0.0, "Sn": 0.0}, "lowest_empty_state_shares": {"O": 0.23, "Si": 0.0, "Hf": 0.05, "Ti": 0.71, "Sn": 0.01}, "threshold_shift_V": -0.565, "largest_force_left_eV_per_angstrom": 0.114, "dopants": {"Sn": {"effective_coordination_number": 5.48, "oxygen_bond_angstrom": 2.048, "share_of_its_oxygens_on_Si": 0.11, "share_of_its_oxygens_on_Hf": 0.78}, "Ti": {"effective_coordination_number": 4.28, "oxygen_bond_angstrom": 1.86, "share_of_its_oxygens_on_Si": 0.22, "share_of_its_oxygens_on_Hf": 0.61}}, "Si_O_Si_bridges": 44, "oxygens_on_one_Si": 8, "O_O_bonds": 0}, "structure_from_the_learned_potentials": {"cell_angstrom": [10.5, 10.5, 30.0], "elements": "O O O Si O Si O Si O O O Si Si O Si O Si O O Si O O O Si Si O O O Si Si O Si O Si O Si O Si O Si O O Si O Si O O O O Si O O O O O O O O O O Si O Si O Si O O O O O Si O O O O O Hf O Hf Hf Hf Hf O O O O Hf O O Hf O O Hf O O Hf O O Hf O O O Hf O O O O Hf O Hf Hf O O O Hf O Hf O Hf O Hf O O Hf O O O O O O O O O O Hf Hf O Hf O Hf O O Hf O Ti Sn O O Sn O O O Ti O O O O O O Ti Sn O O O O O O O Ti O O O Ti Sn O O O Sn Ti Sn", "tags": "000101100101110000010110110111000110101010011011010010101100001101010001111121112211212122222212221121112121221222111212111222212112112122122112111111111111111111111111111111111111", "positions_angstrom": [[5.747, 2.725, 7.454], [1.735, 3.892, 5.485], [0.318, 4.396, 7.632], [6.327, 3.032, 8.944], [6.294, 5.914, 7.314], [5.13, 3.995, 11.416], [1.953, 3.788, 9.714], [0.259, 4.372, 6.004], [9.318, 0.576, 5.223], [10.173, 8.086, 13.647], [5.131, 6.697, 5.218], [8.769, 8.284, 12.857], [0.774, 4.787, 9.153], [2.891, 1.712, 11.388], [8.843, 1.992, 5.884], [10.344, 5.91, 5.601], [7.461, 5.685, 8.416], [9.013, 8.357, 5.863], [1.593, 8.544, 7.587], [5.38, 9.198, 11.288], [6.5, 4.325, 5.263], [5.414, 8.953, 9.689], [7.693, 8.766, 14.003], [5.953, 2.95, 5.865], [1.437, 7.909, 9.069], [5.945, 7.808, 11.865], [3.918, 0.04, 8.45], [10.108, 4.685, 10.339], [0.101, 4.671, 11.931], [4.099, 8.931, 8.782], [9.634, 3.344, 5.394], [9.035, 6.769, 6.065], [1.346, 0.962, 8.256], [2.378, 3.235, 11.207], [5.699, 2.626, 12.096], [6.416, 5.857, 5.684], [0.166, 8.548, 9.82], [2.049, 9.017, 6.105], [6.927, 1.849, 9.903], [10.226, 0.905, 8.287], [7.172, 6.469, 9.802], [4.352, 7.884, 7.557], [3.193, 3.701, 6.213], [1.311, 6.309, 9.028], [6.872, 6.569, 11.395], [0.735, 9.336, 5.247], [2.867, 8.364, 9.691], [6.103, 5.214, 11.854], [9.304, 1.963, 7.453], [6.76, 1.506, 11.503], [8.743, 6.346, 7.638], [9.842, 10.011, 7.56], [1.026, 3.336, 12.103], [4.4, 3.028, 5.3], [8.263, 6.873, 12.19], [3.531, 5.275, 6.694], [5.162, 3.77, 9.799], [3.576, 4.196, 11.793], [7.236, 1.981, 5.548], [2.794, 10.474, 6.212], [9.833, 9.723, 5.96], [7.792, 6.409, 5.11], [10.224, 9.817, 10.734], [7.903, 1.639, 12.658], [3.943, 6.858, 6.32], [9.819, 0.636, 9.843], [7.516, 4.09, 8.733], [1.055, 9.855, 16.741], [2.828, 7.73, 5.507], [3.059, 2.506, 7.335], [2.815, 0.906, 7.565], [6.27, 10.486, 11.618], [3.035, 0.718, 18.834], [2.56, 4.071, 17.608], [9.284, 2.828, 21.122], [7.947, 2.044, 18.946], [0.525, 5.675, 24.46], [0.746, 7.4, 16.031], [7.442, 0.595, 17.541], [0.312, 1.285, 20.823], [2.276, 8.339, 23.355], [7.524, 5.675, 24.46], [2.222, 8.139, 21.237], [5.103, 5.439, 20.646], [7.526, 6.928, 22.876], [4.126, 3.142, 19.351], [9.274, 8.338, 23.358], [5.565, 0.452, 20.748], [7.523, 4.204, 23.072], [5.772, 3.088, 23.362], [0.524, 9.454, 23.072], [9.273, 4.527, 24.887], [7.526, 0.423, 24.466], [7.522, 1.677, 22.884], [0.468, 0.11, 19.063], [0.525, 0.422, 24.466], [5.779, 9.776, 24.887], [2.274, 4.525, 24.889], [1.348, 1.261, 17.44], [2.223, 2.884, 21.192], [7.527, 9.456, 23.069], [3.79, 9.298, 16.217], [2.079, 4.087, 19.598], [2.48, 5.827, 20.413], [5.769, 1.72, 24.838], [4.272, 4.183, 15.729], [2.273, 6.968, 24.827], [10.102, 8.245, 17.423], [5.774, 6.97, 24.83], [4.023, 5.675, 24.458], [0.545, 6.862, 20.71], [4.021, 4.202, 23.07], [9.272, 9.774, 24.89], [9.276, 1.718, 24.838], [2.775, 5.424, 16.013], [9.334, 7.896, 21.187], [4.113, 7.134, 20.774], [2.272, 1.715, 24.841], [7.561, 8.158, 20.17], [5.772, 4.53, 24.884], [3.903, 1.452, 20.661], [5.826, 8.14, 21.262], [2.191, 0.302, 21.171], [2.272, 3.085, 23.365], [0.524, 6.927, 22.875], [4.025, 6.928, 22.874], [2.277, 9.773, 24.885], [0.096, 2.212, 16.257], [9.277, 6.968, 24.832], [6.056, 2.89, 21.159], [6.214, 7.243, 18.808], [0.524, 1.675, 22.883], [5.42, 1.184, 14.583], [7.77, 3.625, 14.856], [9.272, 3.087, 23.364], [7.453, 5.956, 17.634], [4.021, 1.676, 22.882], [5.777, 8.339, 23.356], [7.519, 9.952, 19.346], [4.027, 0.422, 24.465], [4.029, 9.455, 23.071], [8.976, 4.462, 17.322], [7.471, 1.153, 20.82], [0.524, 4.202, 23.073], [7.492, 8.433, 15.764], [2.078, 8.801, 15.311], [8.978, 9.377, 11.675], [6.206, 7.106, 16.247], [9.232, 3.707, 19.258], [5.608, 1.667, 17.26], [0.545, 2.62, 19.04], [0.861, 4.857, 15.353], [2.587, 0.127, 12.294], [2.558, 6.949, 14.454], [7.942, 1.159, 15.675], [8.667, 9.528, 16.857], [0.158, 5.07, 19.838], [9.215, 0.251, 21.226], [3.853, 8.515, 19.223], [4.605, 0.582, 16.042], [0.587, 6.385, 14.005], [9.738, 4.747, 13.355], [2.369, 10.324, 14.079], [3.445, 6.715, 17.234], [8.659, 7.068, 16.208], [1.002, 10.147, 11.651], [3.174, 1.672, 16.426], [6.115, 9.666, 16.782], [7.146, 1.991, 14.332], [0.89, 7.952, 19.02], [5.816, 4.434, 17.852], [7.634, 4.909, 19.565], [4.412, 3.269, 17.282], [9.657, 3.753, 15.479], [1.017, 6.003, 12.1], [3.922, 9.495, 11.903], [8.757, 7.234, 18.695], [4.853, 8.063, 17.487], [5.883, 4.15, 19.827], [2.128, 9.515, 19.595]]}, "structure_after_r2SCAN": {"cell_angstrom": [10.5, 10.5, 30.0], "elements": "O O O Si O Si O Si O O O Si Si O Si O Si O O Si O O O Si Si O O O Si Si O Si O Si O Si O Si O Si O O Si O Si O O O O Si O O O O O O O O O O Si O Si O Si O O O O O Si O O O O O Hf O Hf Hf Hf Hf O O O O Hf O O Hf O O Hf O O Hf O O Hf O O O Hf O O O O Hf O Hf Hf O O O Hf O Hf O Hf O Hf O O Hf O O O O O O O O O O Hf Hf O Hf O Hf O O Hf O Ti Sn O O Sn O O O Ti O O O O O O Ti Sn O O O O O O O Ti O O O Ti Sn O O O Sn Ti Sn", "tags": "000101100101110000010110110111000110101010011011010010101100001101010001111121112211212122222212221121112121221222111212111222212112112122122112111111111111111111111111111111111111", "positions_angstrom": [[5.747, 2.725, 7.454], [1.735, 3.892, 5.485], [0.318, 4.396, 7.632], [6.323, 3.037, 8.928], [6.294, 5.914, 7.314], [5.174, 4.023, 11.392], [1.982, 3.858, 9.681], [0.259, 4.372, 6.004], [9.318, 0.576, 5.223], [10.235, 8.233, 13.391], [5.131, 6.697, 5.218], [8.79, 8.362, 12.704], [0.793, 4.839, 9.124], [2.915, 1.788, 11.23], [8.843, 1.992, 5.884], [10.344, 5.91, 5.601], [7.461, 5.685, 8.416], [9.013, 8.357, 5.863], [1.593, 8.544, 7.587], [5.414, 9.251, 11.261], [6.5, 4.325, 5.263], [5.464, 9.002, 9.663], [7.791, 8.99, 13.839], [5.953, 2.95, 5.865], [1.48, 7.924, 9.067], [5.932, 7.843, 11.846], [3.918, 0.04, 8.45], [10.166, 4.806, 10.349], [0.251, 4.848, 11.898], [4.132, 8.94, 8.775], [9.634, 3.344, 5.394], [9.035, 6.769, 6.065], [1.346, 0.962, 8.256], [2.424, 3.318, 11.161], [5.767, 2.661, 12.045], [6.416, 5.857, 5.684], [0.224, 8.58, 9.818], [2.049, 9.017, 6.105], [6.905, 1.82, 9.835], [10.226, 0.905, 8.287], [7.158, 6.489, 9.786], [4.352, 7.884, 7.557], [3.193, 3.701, 6.213], [1.364, 6.334, 8.967], [6.865, 6.606, 11.376], [0.735, 9.336, 5.247], [2.908, 8.367, 9.693], [6.132, 5.242, 11.85], [9.304, 1.963, 7.453], [6.813, 1.532, 11.444], [8.743, 6.346, 7.638], [9.842, 10.011, 7.56], [1.106, 3.469, 12.101], [4.4, 3.028, 5.3], [8.256, 6.921, 12.158], [3.531, 5.275, 6.694], [5.172, 3.799, 9.779], [3.628, 4.238, 11.787], [7.236, 1.981, 5.548], [2.794, 10.474, 6.212], [9.833, 9.723, 5.96], [7.792, 6.409, 5.11], [10.239, 9.86, 10.688], [8.053, 1.763, 12.47], [3.943, 6.858, 6.32], [9.829, 0.688, 9.834], [7.516, 4.09, 8.733], [1.492, 10.193, 16.622], [2.828, 7.73, 5.507], [3.059, 2.506, 7.335], [2.815, 0.906, 7.565], [6.314, 10.523, 11.646], [3.44, 1.122, 18.592], [3.012, 4.574, 17.38], [9.695, 3.305, 20.883], [8.377, 2.458, 18.725], [0.933, 6.178, 24.224], [1.006, 7.82, 15.745], [7.822, 0.974, 17.38], [0.719, 1.759, 20.61], [2.684, 8.842, 23.119], [7.932, 6.179, 24.224], [2.621, 8.609, 21.003], [5.489, 5.872, 20.477], [7.933, 7.431, 22.64], [4.521, 3.581, 19.127], [9.682, 8.842, 23.122], [5.958, 0.939, 20.512], [7.93, 4.707, 22.836], [6.179, 3.591, 23.126], [0.931, 9.957, 22.836], [9.681, 5.031, 24.651], [7.934, 0.926, 24.23], [7.93, 2.18, 22.648], [0.842, 0.568, 18.869], [0.932, 0.925, 24.23], [6.187, 10.279, 24.651], [2.682, 5.029, 24.653], [1.711, 1.643, 17.222], [2.627, 3.364, 20.957], [7.935, 9.96, 22.832], [4.199, 9.694, 15.976], [2.482, 4.552, 19.358], [2.873, 6.289, 20.175], [6.177, 2.223, 24.602], [4.689, 4.555, 15.468], [2.68, 7.471, 24.591], [10.451, 8.625, 17.228], [6.182, 7.474, 24.594], [4.431, 6.178, 24.222], [0.95, 7.305, 20.499], [4.429, 4.705, 22.834], [9.68, 10.277, 24.654], [9.684, 2.221, 24.602], [3.18, 5.773, 15.709], [9.746, 8.362, 20.951], [4.52, 7.584, 20.552], [2.679, 2.219, 24.604], [7.95, 8.553, 19.981], [6.179, 5.033, 24.648], [4.281, 1.902, 20.436], [6.2, 8.625, 21.033], [2.591, 0.763, 20.944], [2.68, 3.588, 23.128], [0.932, 7.43, 22.638], [4.432, 7.431, 22.638], [2.684, 10.276, 24.649], [0.41, 2.545, 16.045], [9.684, 7.472, 24.596], [6.486, 3.363, 20.933], [6.549, 7.618, 18.63], [0.932, 2.178, 22.646], [5.701, 1.489, 14.461], [8.072, 3.838, 14.731], [9.68, 3.59, 23.127], [7.814, 6.356, 17.422], [4.429, 2.18, 22.646], [6.185, 8.842, 23.119], [7.928, 10.355, 19.186], [4.434, 0.926, 24.229], [4.437, 9.958, 22.835], [9.346, 4.872, 17.081], [7.881, 1.607, 20.614], [0.932, 4.705, 22.836], [7.813, 8.826, 15.615], [2.483, 9.108, 15.192], [8.908, 9.413, 11.484], [6.546, 7.487, 16.078], [9.639, 4.148, 19.018], [6.001, 2.098, 17.1], [0.972, 3.086, 18.789], [1.24, 5.205, 15.156], [2.607, 0.231, 12.158], [2.855, 7.325, 14.18], [8.249, 1.355, 15.448], [9.046, 9.908, 16.705], [0.557, 5.527, 19.588], [9.632, 0.732, 21.031], [4.203, 8.923, 18.973], [4.942, 0.988, 15.958], [0.889, 6.741, 13.831], [9.938, 5.026, 13.328], [2.492, 10.637, 13.948], [3.726, 7.208, 16.855], [8.986, 7.458, 16.007], [0.972, 10.218, 11.653], [3.513, 2.103, 16.233], [6.469, 10.048, 16.706], [7.426, 2.242, 14.167], [1.258, 8.388, 18.809], [6.187, 4.879, 17.632], [8.022, 5.322, 19.33], [4.827, 3.709, 17.07], [9.986, 4.094, 15.27], [1.232, 6.142, 11.973], [3.94, 9.571, 11.826], [9.105, 7.635, 18.489], [5.206, 8.446, 17.288], [6.258, 4.6, 19.622], [2.5, 9.956, 19.367]]}, "run_times": ["melt and quench of 2 cells with the learned potential PET-MAD, 64 runs (180 atoms): 2,502 to 6,397 s each on 4 vCPUs (AMD EPYC, Intel Xeon).", "r²SCAN relaxation, 127 runs (180 atoms): 124 to 801 s each on 16 vCPUs (AMD EPYC, Intel Xeon).", "HSE06 single point, 4 runs (180 atoms): 538 to 1,555 s each on 16 vCPUs (AMD EPYC, Intel Xeon)."]}